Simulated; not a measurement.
{"formula": "SrMg2F6", "space_group": "P-31m", "property": "band gap under pressure", "method": {"name": "r²SCAN, from cells of slightly less and more volume with the shape and atoms relaxed, at 0 K", "program": "dft", "known_error": "In our tests of r²SCAN on nine mostly stiff crystals without moments, the gap's dE/d ln V was on average 1.0 eV from the measured one and its dE/dP 7 meV per GPa, though a soft crystal's error per GPa can be many times that."}, "notes": ["The remaining notes are on the crystal's structure and ground state.", "The gap of a halide in r²SCAN is typically 25 to 35% too narrow, by our tests."], "structure": {"cell": {"a": 5.227, "c": 5.181}, "sites": [["Sr", "1a", 0, 0, 0], ["Mg", "2d", "1/3", "2/3", 0.5], ["F", "6k", 0.3681, 0, 0.2904]], "relaxed_in": "r²SCAN", "starting_structure": "a calculated one from the Alexandria database"}, "values": {"gap_slope_with_pressure_meV_per_GPa": 79.0, "gap_slope_with_log_volume_eV": -5.76, "least_direct_gap_slope_with_log_volume_eV": -5.5, "hydrostatic_bulk_modulus_GPa": 73.0}, "ground_state": {"method": "r²SCAN", "program": "dft", "energy_above_hull_meV_per_atom": 21, "band_gap_eV": 7.99, "magnetic_order": "none"}, "notes_on_the_results": {"notes": ["With 2% less and more volume (steps of 0.02 in ln V), and the shape and atoms relaxed, the pressure changes by +1.52 and −1.40 GPa, which is a bulk modulus of 73.0 GPa. Each 1% of volume changes a by 0.26% and c by 0.49%.", "The r²SCAN gap changes by +115 meV when squeezed and by −116 meV when stretched, so dE/d ln V is −5.76 eV and dE/dP is 79.0 meV per GPa.", "The least direct gap changes by +110 meV when squeezed and by −111 meV when stretched, so its dE/d ln V is −5.50 eV and its dE/dP is 75.5 meV per GPa."]}, "run_times": {"this_property": ["r²SCAN relaxation in a fixed cell, 5 runs (9 atoms, 7×7×7 k-mesh): from 6 s (2 steps) to 8 s (3 steps) on 16 vCPUs (AMD EPYC), summing to 33 s.", "r²SCAN single point with band energies, 3 runs (9 atoms): from 6 s (81 k-points, bands at 40 k-points) to 7 s (96 k-points, bands at 36 k-points) on 4 vCPUs (AMD EPYC), summing to 19 s.", "Together these used 10 vCPU-minutes."]}}